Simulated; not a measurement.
{"formula": "Ac3Si2S8I", "space_group": "C2/c", "property": "point defect", "of": {"defect": "Zr on Ac's site", "site": ["Ac", "8f", 0.1953, 0.3831, 0.6782]}, "method": {"name": "r²SCAN+rVV10 supercell at one k-point, searched from several starting structures in PBEsol, corrected for its size, and set against HSE06's band edges", "program": "VASP 6.6.1, with our DFT code for the band edges and the permittivity, and pydefect 0.10.1 for the correction", "known_error": "Twenty donors' levels were 0.15 eV from measured ones on average, but the seven deeper than 0.1 eV were 0.4 off and the worst 1.4; formation energies were 0.5 eV off for Schottky and Frenkel pairs, nearly all in halides, and a like calculation of neutral oxygen vacancies was 0.8 eV off."}, "notes": ["Charges from +1 to −3 were calculated, in a supercell of 84 atoms whose images lie 11.1 Å apart. There, at one mean-value k-point, away from Γ, VASP relaxed 22 defect structures with PBEsol, and then, with r²SCAN+rVV10, the best at each charge that the defect held. A relaxation stops, often at its first step in the second functional, once it is predicted to gain under 4 meV more in the first or 8 meV in the second, and that gain is counted. One that runs out of steps may have up to 50 meV left. The size correction (after Kumagai and Oba) uses a static permittivity of 10.8 to 12.1 by axis. Of two sites it is on the one that is lowest at a charge of +1, by 0.36 eV in PBEsol. Its other charges were started only there, and on another site its levels may differ.", "Where Zr has a partly filled d or f shell, its levels are less sure, since r²SCAN misplaces such a shell.", "Each charge's spin was chosen at a k-point that splits degenerate levels, and in PBEsol unless another came close there, so a higher one may be the true one. Only the nearest neighbours are listed, so longer bonds may be left out. HSE06 often makes so wide a gap too narrow, by a few tenths of an eV or, in the widest, by over 2 eV, so levels may lie further from one edge or both than is given, and one just inside the true gap may be missed. The edges' error also passes into the formation energies of charged states, and of those with a shallow or localised carrier.", "The remaining notes are on the crystal's structure and ground state.", "The gap in r²SCAN+rVV10 is typically 20 to 30% too narrow, by our tests."], "values": {"host_band_gap_eV": 4.01, "stable_charges": [1, 0, -1], "transition_levels": [{"charges": "+1/0", "above_valence_band_eV": 2.06, "below_conduction_band_eV": 1.95}, {"charges": "0/-1", "above_valence_band_eV": 3.15, "below_conduction_band_eV": 0.86}], "formation_energy_with_fermi_level_at_valence_band_top_eV": {"+1": -0.33, "0": 1.73, "-1": 4.88, "-2": 9.08, "-3": 13.24}, "formation_energy_with_fermi_level_in_mid_gap_eV": 1.67, "growth_for_these_energies": {"favours_the_defect": "most", "chemical_potentials_from_elements_at_0_K_eV": {"Zr": -3.13, "Ac": -5.29}, "in_equilibrium_with": ["I₂ gas at 1000 K and 1 bar", "elemental Si", "solid SiS₂ from the Materials Project", "solid ZrS₂ from the Materials Project"]}, "unpaired_electrons": {"+1": 0, "0": 1, "-1": 2}, "capture_of_a_carrier": {"charge_before": 0, "captures": "hole", "zero_phonon_line_eV": 2.06, "relaxation_energy_eV": 0.4, "mean_phonon_energy_meV": 33, "huang_rhys_factor": 12.0, "classical_barrier_to_nonradiative_capture_eV": 1.72, "emission_peak_if_radiative_eV": 1.66, "emission_width_at_300_K_eV": 0.36}}, "structure": {"cell": {"a": 16.533, "b": 8.113, "c": 11.149, "beta": 98.15}, "sites": [["Ac", "4e", 0, 0.0891, 0.25], ["Ac", "8f", 0.1953, 0.3831, 0.6782], ["Si", "8f", 0.1599, 0.0374, 0.0304], ["S", "8f", 0.0702, 0.1467, 0.5416], ["S", "8f", 0.1457, 0.2379, 0.1461], ["S", "8f", 0.1515, 0.1042, 0.8459], ["S", "8f", 0.2223, 0.4313, 0.4146], ["I", "4e", 0, 0.5155, 0.25]], "relaxed_in": "r²SCAN+rVV10", "starting_structure": "a guess, made by putting other elements into another crystal's structure, and relaxing or resizing it with learned potentials"}, "ground_state": {"method": "r²SCAN+rVV10", "program": "our DFT code", "energy_above_hull_meV_per_atom": 0, "magnetic_order": "none"}, "notes_on_the_results": {"notes": ["Aligned by the mean electrostatic potential, HSE06's valence-band top lies 0.41 eV below r²SCAN+rVV10's, and its conduction-band bottom 0.14 eV above r²SCAN+rVV10's, whose gap is 3.46 eV with the supercell's settings. These values leave out spin–orbit coupling, which narrows the ground state's gap by 0.08 eV. Unless it is said below, a deep level stays put while those edges move, so its depth changes by that edge's shift.", "At a charge of +1, it has 7 S at 2.67 to 2.96 Å, where Ac had 8 S at 3.01 to 3.20 Å and 1 I at 3.53 Å (of which 1 S is now 3.57 Å away and 1 I is now 3.90 Å away), and lies 0.5 Å off the site. At a charge of 0, with one unpaired electron and 89% of the atoms' spin on one Zr, it has 7 S at 2.68 to 2.94 Å, where Ac had 8 S at 3.01 to 3.20 Å and 1 I at 3.53 Å (of which 1 S is now 3.60 Å away and 1 I is now 4.18 Å away), and lies 0.6 Å off the site. At a charge of −1, with two unpaired electrons and 87% of the atoms' spin on one Zr, it has 7 S at 2.68 to 3.14 Å, where Ac had 8 S at 3.01 to 3.20 Å and 1 I at 3.53 Å (of which 1 S is now 3.87 Å away and 1 I is now 4.36 Å away), and lies 0.8 Å off the site.", "At a charge of −3 it or the atoms near it can rearrange, but the best such structure that was found misses being stable by 0.35 eV where it comes nearest: it has 6 S at 2.38 to 2.94 Å and 1 I at 3.44 Å, where Ac had 8 S at 3.01 to 3.20 Å and 1 I at 3.53 Å (of which 2 S are now 3.27 to 4.15 Å away), and lies 0.3 Å off the site, and one S atom has moved 1.4 Å towards the defect's site.", "At a charge of 0 the defect can capture a hole from the valence-band top, which frees 2.06 eV. The atoms then move, by 3.6 amu^½ Å in mass-weighted distance, and give 0.40 eV to phonons, so the emission peaks at 1.66 eV. Of that relaxation, 0.15 eV is the correction for the cell's size, mostly for the ions' polarisation beyond it. The motion and its forces are only those within the cell. By the forces that set off that motion, the phonons' mean energy is 33 meV, and so the Huang–Rhys factor is 12. That makes the band 0.27 eV wide at half its height in the cold, and 0.36 eV at 300 K. The two states' parabolas cross 1.7 eV up, which is the classical barrier to capture without light. Any error in HSE06's gap passes into these energies. Stiff modes rule the phonons' mean energy, so the Huang–Rhys factor is a lower bound. The hole is taken from its band's edge, though by this method it first traps itself in this crystal, by 0.39 eV, which would lower the zero-phonon line by as much. In our tests in GaN, this method's emission peaks were 0.15 to 0.9 eV too low.", "I₂ is taken as no richer than at 1000 K and 1 bar, and all else is at 0 K. With the Fermi level less than 0.33 eV above the valence-band top its energy is below zero, so it would form until it had pushed the Fermi level back."]}, "run_times": {"this_property": ["Our DFT code, r²SCAN single point (28 atoms, 18 k-points): 1.7 min on 4 vCPUs (Intel Xeon).", "Our DFT code, r²SCAN single point (28 atoms, 64 k-points): 20 s on 16 vCPUs (AMD EPYC).", "Our DFT code, r²SCAN single point with band energies, 4 runs (28 atoms): from 19 s (18 k-points, bands at 24 k-points) to 1.9 min (18 k-points, bands at 50 k-points) on 16 vCPUs, summing to 3.4 min.", "Our DFT code, HSE06 single point with band energies (28 atoms, 9 k-points, bands at 1 k-point): 5.7 min on 32 vCPUs (Intel Xeon).", "Our DFT code, r²SCAN DFPT Γ-point phonons, permittivity and Born charges with their ground state (28 atoms, 18 k-points, 144-point k-mesh for the field's response in a reduced basis): 85 min on 16 vCPUs (Intel Xeon).", "pydefect, finite-size charge corrections, 25 runs: 2 to 4 s each on 4 vCPUs, summing to 68 s.", "Its runs, timed or not, include those on the perfect crystal, and any on an element, but not those behind its hull of competing phases."]}}